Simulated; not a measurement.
{"formula": "WMoO6", "space_group": "Amm2", "property": "elastic stiffness", "method": {"name": "r²SCAN, from the stresses under strains of about 1% with the atoms relaxed, at 0 K", "program": "dft", "known_error": "In our tests of r²SCAN on semiconductors and insulators without moments, the bulk modulus was typically 6% from the measured one (167 crystals), and the shear modulus 4%, mostly too high (57)."}, "notes": ["The constants are the independent ones, in Voigt's notation, with x along a and y in the plane of a and b.", "The first three moduli are a polycrystal's, as Hill's means of Reuss's and Voigt's bounds, and they give the sound speeds and the Debye temperature. The hydrostatic bulk modulus is a single crystal's, in the limit of zero pressure. The minimum conductivity is Cahill's estimate of what vibrations alone would carry in the same solid fully disordered, at high temperature, and isn't the crystal's.", "An elastically stable crystal can still have unstable vibrations.", "The values leave out spin–orbit coupling.", "The remaining notes are on the crystal's structure and ground state.", "The gap in r²SCAN is typically 20 to 30% too narrow, by our tests."], "structure": {"cell": {"a": 7.364, "b": 5.512, "c": 5.559}, "sites": [["W", "2a", 0, 0, 0], ["Mo", "2b", 0.5, 0, 0.1482], ["O", "4c", 0.2509, 0, 0.0694], ["O", "4d", 0, 0.2455, 0.7965], ["O", "4e", 0.5, 0.2444, 0.3425]], "relaxed_in": "r²SCAN", "starting_structure": "a calculated one from the Materials Project"}, "values": {"bulk_modulus_GPa": 130, "shear_modulus_GPa": 59.6, "young_modulus_GPa": 155, "poisson_ratio": 0.3, "elastically_stable": true, "elastic_constants_GPa": {"C11": 363, "C12": 101, "C13": 81.6, "C22": 170, "C23": 83.7, "C33": 167, "C44": 42.1, "C55": 65.1, "C66": 64.2}, "density_g_per_cm3": 5.53, "hydrostatic_bulk_modulus_GPa": 122, "bulk_modulus_bounds_GPa": [122, 137], "shear_modulus_bounds_GPa": [55.9, 63.2], "universal_anisotropy_index": 0.78, "bulk_over_shear_modulus": 2.18, "young_moduli_along_x_y_z_GPa": [295, 117, 123], "linear_compressibilities_along_x_y_z_per_TPa": [0.94, 3.44, 3.8], "longitudinal_sound_speed_km_per_s": 6.15, "transverse_sound_speed_km_per_s": 3.28, "mean_sound_speed_km_per_s": 3.67, "debye_temperature_K": 452, "minimum_lattice_thermal_conductivity_W_per_m_K": 1.2}, "ground_state": {"method": "r²SCAN", "program": "dft", "energy_above_hull_meV_per_atom": 7, "magnetic_order": "none"}, "run_times": {"this_property": ["r²SCAN relaxation in a fixed cell for the elastic constants, 6 runs (8 atoms, 192 k-points): from 13 s (5 steps) to 28 s (6 steps) on 16 vCPUs, summing to 1.8 min.", "r²SCAN relaxation in a fixed cell for the elastic constants (8 atoms, 192 k-points, 1 step): 9 s on 4 vCPUs (AMD EPYC).", "Together these used 29 vCPU-minutes."]}}